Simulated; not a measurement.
{"formula": "ZnNi2O4", "space_group": "I4_1/a", "property": "electric field gradients and quadrupole couplings", "method": {"name": "r²SCAN+U (U = 2.4 eV on Ni)", "program": "our DFT code", "known_error": "In our tests on 74 crystals, none a known magnet or with a U, 83 quadrupole couplings lay typically 10% from the measured ones, but small ones can be far off, and in four salts with nearly degenerate d orbitals Fe's Mössbauer splittings were mostly 1.6 to 3 times too large."}, "notes": ["The gradients are for atoms at rest. Vzz is the tensor's principal value of largest size. A coupling is the size of eQVzz/h, for the isotope's tabulated quadrupole moment Q (Stone, IAEA, INDC(NDS)-0833, 2021).", "The gradient at Ni is less sure than the known error says. In our repeats of gradients over 0.3 × 10²¹ V/m² that passed our other checks, our DFT code's and VASP's sizes differed by over a quarter at 17 of 48 sites of Ni and 12 of 44 of Ir, against 4% of all others.", "The gradients are those of the magnetic state, whose order, uneven filling of the orbitals or slight distortion can give a site a gradient or an asymmetry that the structure's symmetry forbids. Where it makes a site's atoms differ, the largest is given. An NQR line leaves out the hyperfine field of that order, which would split it.", "The remaining notes are on the crystal's structure and ground state.", "In our tests on oxides, the gap in r²SCAN with a U missed measured ones by 0.5 eV on average, and was about as often too wide as too narrow.", "r²SCAN+U can choose the wrong magnetic order, or give one to a crystal that really has none."], "caution": "The crystal's structure or ground state is in some doubt; see the notes after the results.", "values": {"sites": {"Zn": {"Vzz_1e21_V_per_m2": 0.184, "asymmetry": 0.0, "Vzz_axis": "along c", "isotope": "67Zn", "quadrupole_coupling_size_MHz": 0.544, "highest_NQR_line_MHz": 0.163}, "Ni": {"Vzz_1e21_V_per_m2": -5.05, "asymmetry": 0.21, "isotope": "61Ni", "quadrupole_coupling_size_MHz": 19.8, "highest_NQR_line_MHz": 9.96}, "O": {"Vzz_1e21_V_per_m2": -5.66, "asymmetry": 0.3, "isotope": "17O", "quadrupole_coupling_size_MHz": 3.51, "highest_NQR_line_MHz": 1.03}}}, "structure": {"origin_choice": 2, "cell": {"a": 5.861, "c": 8.013}, "sites": [["Zn", "4a", 0, 0.25, 0.125], ["Ni", "8d", 0, 0, 0.5], ["O", "16f", 0.0225, 0.0224, 0.7356]], "relaxed_in": "r²SCAN+U (U = 2.4 eV on Ni)", "starting_structure": "a calculated one from the Materials Project"}, "ground_state": {"method": "r²SCAN+U", "program": "our DFT code", "energy_above_hull_meV_per_atom": 0, "magnetic_order": "ferromagnetic"}, "notes_on_the_results": {"notes": ["The remaining notes are on the crystal's structure and ground state.", "The crystal's relaxation began in space group P-1 with 14 atoms in the primitive cell, and ended within 0.03 Å of the higher symmetry of space group I4_1/a.", "The electrons with a U may settle in several states, and this is the lowest that a search found in this cell."]}, "run_times": {"this_property": ["Our DFT code, r²SCAN+U single point with electric field gradients (14 atoms, 7×7×7 k-mesh, spin-polarised): 74 s on 16 vCPUs (AMD EPYC)."]}}